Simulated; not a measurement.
{"reaction": "TiCl3(NHEt) → TiCl3(NH2) + C2H4", "what": "Loss of an alkene from NHEt in trichloro(ethylamido)titanium, in the gas", "ligands": {"NHEt": "ethylamido", "NH2": "amido"}, "about": "Each species is calculated as one uncharged molecule in vacuum, in its lowest form found, whatever its form in a real solid, liquid or vapour. Molecules are chosen to fill series, and some have never been made.", "series": ["Loss of an alkene from NHEt in MCl3(NHEt), in the gas", "Loss of an alkene from X in TiCl3X, in the gas"], "method": {"program": "The DFT code, in Gaussian basis sets, with all electrons and scalar relativity (X2C).", "structures": "Shapes, conformers and spins were searched with the learned potential OrbMol-v2. The lowest few of each spin were then relaxed in PBE0-D3(BJ), which also gave the harmonic vibrations. That used x2c-TZVPPall on C and H, and the energies' basis on other atoms.", "energies": "Single points on those structures, each with a search for lower electronic states, in x2c-TZVPPall (quadruple zeta from K on) with added diffuse functions, and with no counterpoise correction. Open shells are unrestricted, and so is a singlet where that lowers it. Each species has the spin that is lowest in ωB97M-V, which is the main method. ωB97M(2) is a double hybrid.", "CCSD(T)": "On restricted Hartree–Fock orbitals, in x2c-TZVPPall, plus MP2's change on going to x2c-QZVPPall with added diffuse functions. Hf to Hg instead have cc-pwCVTZ-PP and cc-pwCVQZ-PP, with core potentials. The valence is correlated, with any shells just under it, and the rest is frozen. It isn't extrapolated to a complete basis.", "thermal_terms": "An ideal gas at 1 bar, of rigid rotors with PBE0-D3(BJ)'s unscaled harmonic vibrations. The entropy of modes under about 100 cm⁻¹ is damped by Grimme's formula. Only one conformer counts, so entropies and free energies of floppy molecules are rough. All the methods share these terms, and the spin–orbit shift.", "charges_and_bond_orders": "Intrinsic charges and spin populations come from the DFT code's own form of intrinsic atomic orbitals, and bond orders are Wiberg–Mayer indices in similar orbitals.", "spin_orbit_coupling": "Only degenerate radicals' first-order lowering is counted, from their PBE0 orbitals, or for a free atom from the DFT code's built-in PBE atom."}, "check_against_measurements": "This kind of step is unchecked, as the check had no such case. On 16 measured enthalpies of reductive elimination (of H2, CH4, SiH4 or a halogen, mostly from groups 13 and 14), ωB97M-V is off by a mean of 11 kJ/mol (3.7%), and passes the marks that were set beforehand.", "check_of_the_search": "Of 139 random reactions that were searched again, with 2.5 times the effort and other random starts, 0 of 263 species and 2 of 32 saddles came out over 4 kJ/mol lower. The largest fall in a barrier was 41 kJ/mol (13%). The reaction enthalpies moved by a mean of 0.1 kJ/mol (0.04%). That leaves out 1 whose repeat hadn't ended.", "products_less_reactants": {"enthalpy_at_298_K_kJ_per_mol": {"ωB97M-V": 81.7, "PBE0-D3(BJ)": 98.1, "r²SCAN-D4": 88.9, "ωB97M(2)": 88.8, "CCSD(T)": 84.4}, "agreement": "The 5 values agree on its sign. They span 16 kJ/mol, or 20% of ωB97M-V's.", "its_parts_kJ_per_mol": {"ωB97M-V electronic energy": 95.3, "spin–orbit shift": 0.0, "PBE0-D3(BJ) zero-point energy": -17.6, "heating to 298 K": 4.0}, "PBE0-D3(BJ)_entropy_at_298_K_J_per_mol_K": 159, "ωB97M-V_Gibbs_energy_at_1_bar_kJ_per_mol": {"298 K": 34, "500 K": 0, "700 K": -34}, "D3(BJ)_dispersion's_part_of_PBE0's_value_kJ_per_mol": 11.3}, "barrier": {"path": "One step, in the reactant's spin, in which a hydrogen moves from the alkyl group's second carbon to the ligand's donor atom, whose bond to that group breaks. No other mechanism was searched, and one may be faster.", "search": "It's the lowest found in 16 tries with the learned potential OrbMol-v2, refined in PBE0-D3(BJ). It was followed downhill to both sides in PBE0-D3(BJ) too.", "check_against_measurements": "This kind of step is unchecked, as the check had no such case. A check on 9 measured activation energies (of β-hydride elimination from alkyls of B, Al and Ga, and of the decay of SiH4, Si2H6 and GeH4) missed its marks, as only 5 gave a saddle in PBE0. With ωB97M-V added for such saddles, 9 of the same cases give one, and ωB97M-V is off by a mean of 10 kJ/mol (6.3%), and most on Si2H6, whose saddle lies under its products. Its changes between like molecules are 83% off, and too few are clear for a verdict.", "from_the_separate_reactants_to_the_saddle_without_tunnelling": {"enthalpy_at_298_K_kJ_per_mol": {"ωB97M-V": 299.3, "PBE0-D3(BJ)": 295.2, "r²SCAN-D4": 279.1, "ωB97M(2)": 296.5, "CCSD(T)": 298.1}, "agreement": "The 5 values agree on its sign. They span 20 kJ/mol, or 7% of ωB97M-V's.", "its_parts_kJ_per_mol": {"ωB97M-V electronic energy": 323.1, "spin–orbit shift": 0.0, "PBE0-D3(BJ) zero-point energy": -24.5, "heating to 298 K": 0.7}, "PBE0-D3(BJ)_entropy_at_298_K_J_per_mol_K": 3, "ωB97M-V_Gibbs_energy_at_1_bar_kJ_per_mol": {"298 K": 298, "500 K": 297, "700 K": 295}, "D3(BJ)_dispersion's_part_of_PBE0's_value_kJ_per_mol": -2.1}, "saddle_in_PBE0-D3(BJ)": {"imaginary_wavenumber_cm⁻¹": 1682, "breaking": [{"bond": "C–H", "length_Å": 1.288, "order": 0.46}, {"bond": "N–C", "length_Å": 2.223, "order": 0.33}], "forming": [{"bond": "N–H", "length_Å": 1.522, "order": 0.26}], "moving_hydrogen's_intrinsic_charge_e": 0.32, "centre's_intrinsic_charge_e": 1.21, "atoms_Å": "Ti 0.000 0.000 0.000; Cl 0.220 1.099 1.895; Cl 1.945 -0.604 -0.900; Cl -1.221 1.127 -1.455; C 0.345 -3.823 -0.501; C -0.544 -3.090 -1.284; N -0.807 -1.558 0.306; H 0.072 -2.799 0.232; H -0.017 -4.693 0.032; H 1.402 -3.770 -0.725; H -1.608 -3.287 -1.283; H -0.190 -2.371 -2.010; H -1.653 -1.830 0.797"}}, "rates": {"method": "Transition-state theory for this one path, with no tunnelling or recrossing. It's capped where the step or its reverse would outrun the collisions of hard spheres 5 Å across. It's the forward rate alone, in the high-pressure limit, so a small molecule at a reactor's pressure can be far slower, and a surface far faster. The rates aren't checked against measurements, and an error of 10 kJ/mol changes one 8-fold at 300 °C. The methods share their entropies, whose error can be tenfold too, and isn't in the spread.", "200 °C": {"log10_of_the_rate_per_s": {"ωB97M-V": -19.8, "PBE0-D3(BJ)": -19.4, "r²SCAN-D4": -17.6, "ωB97M(2)": -19.5, "CCSD(T)": -19.7}, "spread_across_methods_in_powers_of_ten": 2.2, "in_ωB97M-V": {"set_by": "the saddle", "ΔH_kJ_per_mol": 301, "log10_of_the_prefactor_of_exp(−ΔH/RT)_per_s": 13.4}}, "300 °C": {"log10_of_the_rate_per_s": {"ωB97M-V": -13.9, "PBE0-D3(BJ)": -13.5, "r²SCAN-D4": -12.1, "ωB97M(2)": -13.7, "CCSD(T)": -13.8}, "spread_across_methods_in_powers_of_ten": 1.8, "in_ωB97M-V": {"set_by": "the saddle", "ΔH_kJ_per_mol": 301, "log10_of_the_prefactor_of_exp(−ΔH/RT)_per_s": 13.6}}, "400 °C": {"log10_of_the_rate_per_s": {"ωB97M-V": -9.7, "PBE0-D3(BJ)": -9.4, "r²SCAN-D4": -8.2, "ωB97M(2)": -9.5, "CCSD(T)": -9.7}, "spread_across_methods_in_powers_of_ten": 1.6, "in_ωB97M-V": {"set_by": "the saddle", "ΔH_kJ_per_mol": 302, "log10_of_the_prefactor_of_exp(−ΔH/RT)_per_s": 13.7}}}, "species": [{"species": "TiCl3(NHEt)", "name": "trichloro(ethylamido)titanium", "formula": "C2H6Cl3NTi", "spin": "singlet", "starts_relaxed": {"by the learned potential": 24, "by DFT, until clearly higher": 2}, "in_PBE0-D3(BJ)": {"bonds_to_the_centre": [{"ligand": "Cl", "count": 2, "distances_Å": {"Ti–Cl": 2.199}, "bond_order": 0.96, "relaxed_force_constant_N_per_m": 236, "ligand's_intrinsic_charge_e": -0.38}, {"ligand": "Cl", "count": 1, "distances_Å": {"Ti–Cl": 2.184}, "bond_order": 1.02, "relaxed_force_constant_N_per_m": 249, "ligand's_intrinsic_charge_e": -0.35}, {"ligand": "NHEt", "count": 1, "distances_Å": {"Ti–N": 1.826}, "bond_order": 1.23, "relaxed_force_constant_N_per_m": 396, "ligand's_intrinsic_charge_e": -0.13}], "angles_degrees": {"Cl–Ti–Cl": [109, 113], "Cl–Ti–N": [107, 108]}, "centre's_charge_e": {"intrinsic": 1.24, "Bader": 2.08}, "dipole_moment_D": 3.74, "highest_filled_level_eV": -7.95, "orbital_gap_eV": 5.01, "zero_point_energy_kJ_per_mol": 227.0, "entropy_at_298_K_J_per_mol_K": 438, "strongest_harmonic_infrared_bands_[cm⁻¹,km/mol]": [[502, 146], [515, 174], [690, 90], [1126, 85], [3566, 59]], "atoms_Å": "Ti 0.000 0.000 0.000; Cl 2.181 -0.011 -0.279; Cl -0.961 -0.803 -1.806; Cl -0.785 1.950 0.593; C 1.058 -2.814 2.507; C 0.048 -2.539 1.410; N -0.362 -1.146 1.375; H 0.640 -2.585 3.490; H 1.349 -3.866 2.502; H 1.952 -2.206 2.365; H -0.839 -3.172 1.528; H 0.477 -2.793 0.436; H -0.828 -0.832 2.217"}}, {"species": "TiCl3(NH2)", "name": "amidotrichlorotitanium", "formula": "H2Cl3NTi", "spin": "singlet", "starts_relaxed": {"by the learned potential": 24, "by DFT, until clearly higher": 3}, "in_PBE0-D3(BJ)": {"bonds_to_the_centre": [{"ligand": "Cl", "count": 2, "distances_Å": {"Ti–Cl": 2.182}, "bond_order": 1.03, "relaxed_force_constant_N_per_m": 231, "ligand's_intrinsic_charge_e": -0.34}, {"ligand": "Cl", "count": 1, "distances_Å": {"Ti–Cl": 2.193}, "bond_order": 0.97, "relaxed_force_constant_N_per_m": 244, "ligand's_intrinsic_charge_e": -0.36}, {"ligand": "NH2", "count": 1, "distances_Å": {"Ti–N": 1.839}, "bond_order": 1.21, "relaxed_force_constant_N_per_m": 388, "ligand's_intrinsic_charge_e": -0.2}], "angles_degrees": {"Cl–Ti–Cl": [109, 110, 114], "Cl–Ti–N": [107, 109]}, "centre's_charge_e": {"intrinsic": 1.26, "Bader": 2.1}, "dipole_moment_D": 2.93, "highest_filled_level_eV": -8.51, "orbital_gap_eV": 5.37, "zero_point_energy_kJ_per_mol": 75.2, "entropy_at_298_K_J_per_mol_K": 378, "strongest_harmonic_infrared_bands_[cm⁻¹,km/mol]": [[428, 75], [493, 235], [554, 127], [750, 130], [3556, 120]], "atoms_Å": "Ti 0.000 0.000 0.000; Cl -2.006 0.837 0.186; Cl 1.256 0.304 1.759; Cl 0.991 0.850 -1.761; N -0.191 -1.815 -0.224; H -0.991 -2.255 -0.658; H 0.512 -2.497 0.027"}}, {"species": "C2H4", "name": "ethylene", "formula": "C2H4", "smiles": "C=C", "spin": "singlet"}], "run_times": ["search over shapes, conformers and spins, with the learned potential OrbMol-v2, 3 runs (6 to 13 atoms): 14 to 59 s each on 4 vCPUs (AMD EPYC, Intel Xeon).", "PBE0-D3(BJ) relaxations and vibrations, in the DFT code (13 atoms): 294 s on 8 vCPUs (AMD EPYC).", "single points in four functionals, with PBE0's charges and bond orders, in the DFT code, 2 runs (13 atoms): 94 to 121 s each on 8 vCPUs (AMD EPYC).", "PBE0-D3(BJ) relaxations and vibrations, in the DFT code, 2 runs (6 to 7 atoms): 10 to 201 s each on 4 vCPUs (AMD EPYC).", "single points in four functionals, with PBE0's charges and bond orders, in the DFT code, 2 runs (6 to 7 atoms): 17 to 59 s each on 4 vCPUs (AMD EPYC).", "CCSD(T) in a triple-zeta basis, and MP2 in a quadruple-zeta one, in the DFT code, 2 runs (13 atoms): 206 to 251 s each on 16 vCPUs (AMD EPYC).", "CCSD(T) in a triple-zeta basis, and MP2 in a quadruple-zeta one, in the DFT code (7 atoms): 32 s on 8 vCPUs (AMD EPYC).", "CCSD(T) in a triple-zeta basis, and MP2 in a quadruple-zeta one, in the DFT code (6 atoms): 5 s on 4 vCPUs (AMD EPYC).", "search for the saddle point, with the learned potential OrbMol-v2 (13 atoms): 179 s on 4 vCPUs (AMD EPYC).", "PBE0-D3(BJ) saddle search and vibrations, in the DFT code (13 atoms): 520 s on 8 vCPUs (AMD EPYC)."]}